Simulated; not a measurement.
{"formula": "Cs2SnBr6", "space_group": "Fm-3m", "property": "relaxed structure and ground state", "method": {"name": "r²SCAN", "program": "dft", "spin_orbit_shift_from": {"band gap": "r²SCAN+SOC", "formation energy": "r²SCAN+SOC"}, "in_general": "The crystal is relaxed with density functional theory in a plane-wave PAW code, using r²SCAN, a meta-GGA functional, with spin. DFT starts from a learned potential's guess (PET-MAD or PET-OMat) where that lies near the starting structure, and from the starting structure too where the guess goes far. A few collinear magnetic orders are tried wherever a moment survives, and the relaxation keeps the starting symmetry unless such an order lowers it. All this is at 0 K, for perfectly ordered crystals, without zero-point energy, spin–orbit coupling, a Hubbard U or long-range dispersion forces."}, "structure": {"cell": {"a": 10.987}, "sites": [["Cs", "8c", 0.25, 0.25, 0.25], ["Sn", "4a", 0, 0, 0], ["Br", "24e", 0.2394, 0, 0]], "relaxed_in": "r²SCAN", "starting_structure": "a calculated one from the Materials Project", "before_relaxation": {"space_group": "Fm-3m", "cell": {"a": 10.986}, "sites": [["Cs", "8c", 0.25, 0.25, 0.25], ["Sn", "4a", 0, 0, 0], ["Br", "24e", 0.2394, 0, 0]]}}, "values": {"volume_Å3_per_atom": 36.84, "density_g_per_cm3": 4.33, "formation_energy_eV_per_atom": -1.449, "cohesive_energy_eV_per_atom": 2.85, "band_gap_eV": 1.83, "least_direct_gap_eV": 1.83, "formation_energy_with_spin_orbit_eV_per_atom": -1.445, "band_gap_with_spin_orbit_eV": 1.74, "magnetic_order": "none"}, "notes_on_the_results": {"notes": ["Relaxed Cs₂SnBr₆: space group Fm-3m, 9 atoms in the primitive cell, 36.84 Å³ per atom, 4.33 g/cm³", "Neighbours: Cs has 12 Br at 3.89 Å [CsBr₁₂ cuboctahedron]. Sn has 6 Br at 2.63 Å [SnBr₆ octahedron]. Br has 1 Sn at 2.63 Å and 4 Cs at 3.89 Å.", "Formation energy: −1.449 eV per atom, from bcc Cs (space group Im-3m), grey Sn (space group Fd-3m) and solid Br₂ (space group Cmce).", "Magnetism: no moments survive from a start with parallel spins.", "Band gap (r²SCAN): 1.83 eV, direct, at Γ.", "Band gap in r²SCAN, with spin–orbit coupling: 1.74 eV, against 1.83 eV without it. With it the gap is direct, or nearly so.", "In r²SCAN the coupling raises the formation energy by 0.004 eV per atom, to −1.445."]}, "run_times": {"this_calculation": ["r²SCAN single point, 2 runs (9 atoms): 3 s (16 k-points) and 6 s (3×3×3 k-mesh, spin-polarised) on 4 vCPUs (Intel Xeon 6975P-C).", "r²SCAN relaxation (9 atoms, 3×3×3 k-mesh, 5 steps): 7 s on 4 vCPUs (Intel Xeon 6975P-C).", "r²SCAN relaxation (9 atoms, 5×5×5 k-mesh, 2 steps): 3 s on one H100 GPU.", "r²SCAN single point with band energies, 2 runs (9 atoms, 3×3×3 k-mesh): 5 s (bands at 20 k-points) and 6 s (bands at 2 k-points) on 4 vCPUs (Intel Xeon).", "r²SCAN+SOC single point with band energies (9 atoms, 16 k-points, bands at 6 k-points): 15 s on 4 vCPUs (Intel Xeon Platinum 8259CL).", "Together these used 2.8 vCPU-minutes and 3 s of an H100."]}}